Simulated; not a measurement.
{"formula": "Sr2MgAu2", "space_group": "C2/m", "property": "electric field gradients and quadrupole couplings", "method": {"name": "r²SCAN", "program": "dft", "known_error": "These runs use's own PAW data, which differ from the ground state's."}, "notes": ["The gradients are for atoms at rest. Vzz is the tensor's principal value of largest size. A coupling is the size of eQVzz/h, for the isotope's tabulated quadrupole moment Q (Stone, IAEA, INDC(NDS)-0833, 2021). A site's number counts its element's sites in the structure's order.", "Spin–orbit coupling is left out, which can move the gradients at and beside Au. In our tests it moved some heavy elements' by next to nothing, and Bi's in Bi₂Se₃ by over half."], "caution": "Some of these results are doubtful; see the notes after them.", "structure": {"cell": {"a": 12.762, "b": 4.444, "c": 11.483, "beta": 119.93}, "sites": [["Sr", "4i", 0.013, 0, 0.1755], ["Sr", "4i", 0.1783, 0, 0.6079], ["Mg", "4i", 0.279, 0, 0.1199], ["Au", "4i", 0.365, 0, 0.9363], ["Au", "4i", 0.4963, 0, 0.6259]], "relaxed_in": "r²SCAN", "starting_structure": "a calculated one from the Alexandria database"}, "values": {"sites": {"Sr1": {"Vzz_1e21_V_per_m2": 4.16, "asymmetry": 0.49, "isotope": "87Sr", "quadrupole_coupling_size_MHz": 30.6, "highest_NQR_line_MHz": 5.01}, "Sr2": {"Vzz_1e21_V_per_m2": 2.46, "asymmetry": 0.57, "isotope": "87Sr", "quadrupole_coupling_size_MHz": 18.1, "highest_NQR_line_MHz": 2.94}, "Mg": {"Vzz_1e21_V_per_m2": 0.34, "asymmetry": 0.27, "isotope": "25Mg", "quadrupole_coupling_size_MHz": 1.63, "highest_NQR_line_MHz": 0.483}, "Au1": {"Vzz_1e21_V_per_m2": -13.9, "asymmetry": 0.61, "Vzz_axis": "towards a neighbouring Au", "isotope": "197Au", "quadrupole_coupling_size_MHz": 183, "highest_NQR_line_MHz": 97.2}, "Au2": {"Vzz_1e21_V_per_m2": 16.0, "asymmetry": 0.59, "Vzz_axis": "along b", "isotope": "197Au", "quadrupole_coupling_size_MHz": 211, "highest_NQR_line_MHz": 111}}}, "ground_state": {"method": "r²SCAN", "program": "dft", "energy_above_hull_meV_per_atom": 23, "magnetic_order": "none"}, "notes_on_the_results": {"notes": ["By Löwdin's projections in the DFT code, Au1's d orbitals hold 9.75 electrons, and dxy + dx²−y² − (dxz + dyz)/2 − dz² is 0.00, with z along the axis of Vzz; Au2's d orbitals hold 9.73 electrons, and dxy + dx²−y² − (dxz + dyz)/2 − dz² is +0.01, with z along the axis of Vzz. These counts move charge from anions to cations, so they compare only between sites with like neighbours, and to about 0.03 electron. A positive imbalance makes Vzz more positive, but uneven p orbitals, which aren't counted, often outweigh it.", "The gradient at Au1 and Au2 is less sure than the known error says. Those of linear gold(I) were 11 to 38% too small, and those of square-planar gold(III) up to 1.9 mm/s off, most of all where the measured one is near zero.", "At Sr1, Sr2 and Mg, a coarser mesh of k-points may change the gradient by up to a quarter, or by 0.04 × 10²¹ V/m² where it is small."]}, "run_times": {"this_property": ["r²SCAN single point with electric field gradients (10 atoms, 1,600 k-points): 45 s on 16 vCPUs (Intel Xeon).", "r²SCAN single point with electric field gradients on a coarser k-mesh as a check (10 atoms, 750 k-points): 91 s on 4 vCPUs (Intel Xeon).", "r²SCAN single point (10 atoms, 384 k-points): 19 s on 16 vCPUs (AMD EPYC).", "Together these used 23 vCPU-minutes."]}}